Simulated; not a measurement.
{"formula": "Tl3RuBr7", "space_group": "P1", "property": "magnetic ground state among collinear orders", "method": {"name": "r²SCAN+rVV10", "program": "dft", "known_error": "On insulators without a U in our tests, it told rightly whether a magnet has a net moment or is an antiferromagnet in 124 of 135, missed measured ordered moments by 0.4 μB on average, and gave an order to 9 of 22 that really have none. Its competing phases and elements may have used any of our builds. Put on one zero, their energies agreed within 0.13 meV per atom in nine of ten, but about one magnetic run in fifty ended in another state."}, "notes": ["The moments are spins alone, and a site's is that within a sphere whose radius is about 0.4 of its atom's shortest bond. That holds only a third to three quarters of a 4d or 5d ion's spin.", "A label such as Br3 counts that element's sites, in the structure's order.", "The values with spin–orbit coupling rest on a further run, with no atom moved and the spins started along c. All the others leave it out.", "Without a U, the gap in r²SCAN+rVV10 of a compound with moments on an open d shell can be several times too narrow.", "The magnetic orders were compared without spin–orbit coupling, which is strong on Ru, and can change which is lowest."], "caution": "Some of these results are doubtful; see the notes after them.", "structure": {"cell": {"a": 6.113, "b": 7.085, "c": 8.24, "alpha": 78.08, "beta": 72.61, "gamma": 78.26}, "sites": [["Tl", "1a", 0, 0, 0], ["Tl", "1a", 0.0681, 0.8644, 0.552], ["Tl", "1a", 0.5278, 0.4087, 0.7702], ["Ru", "1a", 0.0347, 0.437, 0.2748], ["Br", "1a", 0.1002, 0.3541, 0.573], ["Br", "1a", 0.3228, 0.1478, 0.181], ["Br", "1a", 0.3391, 0.6377, 0.1753], ["Br", "1a", 0.5446, 0.9459, 0.7792], ["Br", "1a", 0.73, 0.2355, 0.3722], ["Br", "1a", 0.7447, 0.7257, 0.3707], ["Br", "1a", 0.9662, 0.5172, 0.9783]], "relaxed_in": "r²SCAN+rVV10", "starting_structure": "a calculated one from the Alexandria database"}, "values": {"magnetic_order": "antiferromagnetic", "kind_of_order_is_decided_in_this_method": true, "net_moment_μB_per_formula_unit": 0.0, "site_moments_μB": {"Ru": [1.28, -1.28], "Br3": [0.11, -0.11], "Br5": [0.11, -0.11]}, "with_spin_orbit": {"sizes_of_spin_moments_μB": {"Ru": 1.26}}, "without_it_on_the_same_k_points": {"sizes_of_spin_moments_μB": {"Ru": 1.28}}}, "ground_state": {"method": "r²SCAN+rVV10", "program": "dft", "energy_above_hull_meV_per_atom": 48}, "notes_on_the_results": {"notes": ["The crystal's relaxation began in space group Cm with 11 atoms in the primitive cell, and didn't keep that symmetry.", "Spins are parallel out to 7.09 Å, and opposed in all of the Ru–Ru pairs at 8.24 Å and in none at 8.36 Å. The spins form alternating (001) layers, 7.8 Å apart. With its spins parallel, the net moment is 2.00 μB per formula unit, which counts the spin outside the spheres too.", "This is the lowest state found from 16 collinear starts. With the two compared states relaxed and with the full k-points, this state lies 1.9 meV per Ru below parallel spins.", "Parallel spins gain 452 meV per Ru by a distortion that changes the crystal's symmetry, to which an opposed order led, and the comparison allows for that."]}}